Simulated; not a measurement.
{"formula": "PbCuAsS3", "space_group": "Pmn2_1", "property": "relaxed structure and ground state", "method": {"name": "PBE", "program": "dft", "in_general": "The crystal is relaxed with density functional theory in a plane-wave PAW code, using PBE, a GGA functional, with spin. DFT starts from a learned potential's guess (PET-MAD or PET-OMat) where that lies near the starting structure, and from the starting structure too where the guess goes far. A few collinear magnetic orders are tried wherever a moment survives, and the relaxation keeps the starting symmetry unless such an order lowers it. All this is at 0 K, for perfectly ordered crystals, without zero-point energy, spin–orbit coupling, a Hubbard U or long-range dispersion forces.", "caveats": ["Spin–orbit coupling, which is left out, may narrow or close this gap. In our tests on 186 insulators with lead, pooled over methods from PBE and r²SCAN to hybrids and G₀W₀, it took 0.3 eV off the gap in the median, and up to 1.4."]}, "structure": {"cell": {"a": 7.693, "b": 8.211, "c": 9.075}, "sites": [["Pb", "2a", 0, 0.0445, 0], ["Pb", "2a", 0, 0.4213, 0.313], ["Cu", "4b", 0.2378, 0.2239, 0.7325], ["As", "2a", 0, 0.0007, 0.4665], ["As", "2a", 0, 0.5653, 0.8854], ["S", "2a", 0, 0.2471, 0.5849], ["S", "2a", 0, 0.7154, 0.1041], ["S", "4b", 0.2243, 0.0485, 0.3042], ["S", "4b", 0.227, 0.392, 0.9388]], "relaxed_in": "PBE", "starting_structure": "a measured one from the Crystallography Open Database", "before_relaxation": {"space_group": "Pmn2_1", "cell": {"a": 7.634, "b": 8.076, "c": 8.737}, "sites": [["Pb", "2a", 0, 0.0537, 0], ["Pb", "2a", 0, 0.421, 0.3134], ["Cu", "4b", 0.2411, 0.2257, 0.7348], ["As", "2a", 0, 0.0041, 0.4646], ["As", "2a", 0, 0.5632, 0.8809], ["S", "2a", 0, 0.2515, 0.5863], ["S", "2a", 0, 0.722, 0.0997], ["S", "4b", 0.2247, 0.0587, 0.3013], ["S", "4b", 0.2294, 0.3958, 0.9507]]}}, "values": {"volume_Å3_per_atom": 23.89, "density_g_per_cm3": 5.12, "formation_energy_eV_per_atom": -0.319, "band_gap_eV": 0.8, "least_direct_gap_eV": 0.82, "magnetic_order": "none"}, "measured": ["Measured at an unlisted temperature: a = 7.634 Å, b = 8.076 Å and c = 8.737 Å (Edenharter et al., Zeitschrift für Kristallographie 131, 397, 1970; COD 9008199). The relaxed volume is 6.4% larger. In the measured cell, the relaxed fractional coordinates put every atom within 0.11 Å of its measured place."], "notes_on_the_results": {"notes": ["Relaxed PbCuAsS₃: space group Pmn2_1, 24 atoms in the primitive cell, 23.89 Å³ per atom, 5.12 g/cm³", "Neighbours: Pb1 has 7 S (3 at 2.86 to 2.87 and 4 at 3.26 to 3.39 Å) and 2 Cu at 3.38 Å. Pb2 has 4 S (2 at 2.84, 1 at 2.85 and 1 at 3.07 Å) [PbS₄, all to one side, with angles of 80, 86, 95 and 158°; 2 more S at 3.51 Å]. Cu has 4 S at 2.28 to 2.38 Å and 1 Pb at 3.38 Å [CuS₄ tetrahedron, angles 103 to 113°]. As1 and As2 have 3 S at 2.29 to 2.34 Å [AsS₃ trigonal pyramid]. S1 has 2 Cu at 2.28 Å, 1 As at 2.29 Å and 1 Pb at 2.85 Å. S2 has 1 As at 2.34 Å, 2 Cu at 2.38 Å and 2 Pb at 2.86 and 3.07 Å. S3 and S4 have 1 As at 2.30 Å, 1 Cu at 2.33 to 2.35 Å (As–S–Cu 96 to 103°) and 2 Pb (1 at 2.84 to 2.87 and 1 at 3.26 to 3.39 Å). The shortest Cu–Cu distance is 3.66 Å.", "Formation energy: −0.319 eV per atom, from fcc Pb (space group Fm-3m), fcc Cu (space group Fm-3m), grey As (space group R-3m) and orthorhombic S₈ (space group Fddd).", "Magnetism: no moments survive from a start with parallel spins.", "Band gap (PBE): 0.80 eV, indirect, from Γ to a point near k = (0, 0.2, 0). At their nearest, the two edges' k-points lie 0.15 Å⁻¹ apart. The least direct gap is 0.82 eV, at a point near k = (0, 0.13, 0). Spin–orbit coupling, which is left out, may narrow or close this gap. In our tests on 186 insulators with lead, pooled over methods from PBE and r²SCAN to hybrids and G₀W₀, it took 0.3 eV off the gap in the median, and up to 1.4. Here k is in the reciprocal axes of the conventional cell."]}, "run_times": {"this_calculation": ["The learned potential PET-MAD, first guess at the structure, which DFT may not use (24 atoms): 19 s on 4 vCPUs (AMD EPYC).", "PBE single point, 3 runs (24 atoms): from 39 s (72 k-points) to 61 s (3×3×3 k-mesh, spin-polarised) on 4 vCPUs (AMD EPYC), summing to 2.5 min.", "PBE relaxation (24 atoms, 36 k-points, 7 steps): 47 s on 16 vCPUs (AMD EPYC).", "PBE single point with band energies (24 atoms, 54 k-points, bands at 72 k-points): 44 s on 16 vCPUs (AMD EPYC).", "PBE single point with band energies, 3 runs (24 atoms, 54 k-points): from 46 s (bands at 7 k-points) to 1.7 min (bands at 12 k-points) on 4 vCPUs, summing to 3.7 min.", "Together these used 50 vCPU-minutes."]}}